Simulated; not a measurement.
{"formula": "YIrAl", "space_group": "Pbcm", "property": "orbital make-up of the electronic states", "method": {"name": "r²SCAN, with Löwdin's projections of the states", "program": "our DFT code", "known_error": "In our tests on 61 crystals, our DFT code and VASP agreed within 0.05 eV on a centre and 1 point on a share nine times in ten, but another choice of orbitals often changes a share by 10 to 60% of itself, and typically moves a centre by 0.1 eV, or by 0.3 for an early metal's d and 0.7 for a metal's p."}, "notes": ["Our DFT code projects the states on free atoms' orbitals, made orthogonal by Löwdin's method, and our own script averages over energy, so counts and shares are approximate.", "A shell's centre is the mean energy of the middle 80% of its filled states, over all its element's atoms, and its marks are the means around their 10% and 90% points. Its count includes its share of the bonds, so a formally empty shell has one too.", "Energies are from the Fermi level, and states are counted down to −12 eV, or −17 for Y 4d and Al 3p. A shell may have gaps between its marks, so its centre is a mean and needn't be a level. Weight in a distant band can pull a mark far out, and the centre too.", "Densities of states are of both spins, and are converged to about 5%, except beside narrow peaks and in dips. Those at the Fermi level are averaged over about 0.1 eV, so beside a steep edge they take in its tail.", "The rest of the states lies in shells that aren't named, such as most elements' outer s, or in no orbital, as between the atoms. Most metals' empty p shells aren't projected on, so their neighbours' counts and shares take in part of that weight.", "The d shell of Y is wide enough to take in part of the neighbours' states, so its weight in the filled states and at the Fermi level can be too high.", "These states are calculated without spin–orbit coupling, which would split Ir 5d."], "caution": "The crystal's structure or ground state is in some doubt; see the notes after the results.", "structure": {"cell": {"a": 5.581, "b": 7.599, "c": 5.542}, "sites": [["Y", "4d", 0.1451, 0.0983, 0.25], ["Ir", "4d", 0.3411, 0.4741, 0.25], ["Al", "4c", 0.6, 0.25, 0]], "relaxed_in": "r²SCAN", "starting_structure": "a calculated one from the Open Quantum Materials Database"}, "values": {"filled_shells": {"Y 4d": {"electrons_per_atom": 2.0, "centre_eV": -2.36, "lower_mark_eV": -5.3, "upper_mark_eV": -0.3}, "Ir 5d": {"electrons_per_atom": 8.2, "centre_eV": -2.7, "lower_mark_eV": -4.3, "upper_mark_eV": -1.4}, "Al 3p": {"electrons_per_atom": 2.2, "centre_eV": -3.33, "lower_mark_eV": -6.5, "upper_mark_eV": -0.4}}, "states_at_the_fermi_level_per_eV_per_atom": 0.57, "mean_states_per_eV_per_atom_in_ranges_from_the_fermi_level": {"−1.5 to 0 eV": 0.55, "−0.3 to 0 eV": 0.61, "0 to 0.3 eV": 0.52, "0 to 1.5 eV": 0.47}, "shares_at_the_fermi_level_percent": {"Y 4d": 39, "Al 3p": 26, "Ir 5d": 18, "the rest": 17}, "states_at_the_fermi_level_per_eV_per_atom_of_its_element": {"Y 4d": 0.67, "Ir 5d": 0.3, "Al 3p": 0.44}}, "ground_state": {"method": "r²SCAN", "program": "our DFT code", "energy_above_hull_meV_per_atom": 25, "magnetic_order": "none"}, "notes_on_the_results": {"notes": ["Within 1.5 eV of the Fermi level the density of states, per eV and atom and averaged over about 0.1 eV, is highest (0.88) at −1.45 eV. Within 1.5 eV of the Fermi level it is lowest (0.17) at +0.85 eV.", "The remaining notes are on the crystal's structure and ground state.", "The crystal lies 25 meV per atom above another structure of this formula, one built by analogy with a form of CeIrAl, in space group Pnma."]}, "run_times": {"this_property": ["Our DFT code, r²SCAN single point with density of states (12 atoms, 245 k-points, 1,296-point k-mesh for the density of states): 35 s on 16 vCPUs (AMD EPYC)."]}}